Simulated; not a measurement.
{"formula": "Cu2CdSiSe3S", "space_group": "Cm", "property": "Seebeck coefficient against doping and temperature", "of": {"carriers": "holes"}, "method": {"name": "Boltzmann equation at a constant relaxation time, on r²SCAN's bands with spin–orbit coupling", "program": "The DFT code and BoltzTraP2 26.3.1", "known_error": "In our tests on 18 doped crystals with gaps under 1 eV in r²SCAN, it missed 76 measured coefficients by 24 μV/K in the median, and nine in ten by under 100."}, "notes": ["BoltzTraP2 interpolated the bands from 539 k-points that symmetry leaves distinct, and misses further points near the edges by about 1 meV.", "Each mass is that of one parabolic band with as many holes and the same conductivity or Seebeck coefficient. Those are of the holes alone, and count the undoped crystal's own among them.", "The values without an axis are for grains of all orientations side by side. In so low a symmetry the axes are the conductivity's principal ones, which are found anew at each doping and temperature.", "While one sign of carrier conducts, the coefficient depends on how the relaxation time changes with energy, and not on its length. The second set of values has scattering in proportion to the density of states, which in doped crystals missed measurements by more, nearly always falling short, and sometimes had the wrong sign.", "Doping only moves the Fermi level in the static crystal's bands, which is crude at 10²¹ per cm³. Phonon drag and polarons are left out, and whether the crystal can be so doped or so heated isn't calculated.", "The remaining notes are on the crystal's structure and ground state.", "r²SCAN puts Cu's and Ag's filled d levels too high, so such a compound's gap is typically 0.6 to 1.1 eV too narrow, and can close."], "caution": "Some of these results are doubtful; see the notes after them.", "structure": {"cell": {"a": 7.996, "b": 8.022, "c": 6.658, "beta": 126.3}, "sites": [["Cu", "4b", 0, 0.2357, 0], ["Cd", "2a", 0.4883, 0, 0.4791], ["Si", "2a", 0.9994, 0, 0.4806], ["Se", "2a", 0.6423, 0, 0.2172], ["Se", "4b", 0.1274, 0.2235, 0.7484], ["S", "2a", 0.0897, 0, 0.2321]], "relaxed_in": "r²SCAN", "starting_structure": "a calculated one from the Open Quantum Materials Database"}, "values": {"net_doping_per_cm3": [1e+18, 1e+19, 1e+20, 1e+21], "seebeck_coefficient_microvolt_per_K": {"300 K": [572, 377, 204, 90], "600 K": [711, 514, 322, 160], "900 K": [478, 578, 386, 202]}, "seebeck_coefficient_with_scattering_by_density_of_states_microvolt_per_K": {"300 K": [444, 254, 111, 22], "600 K": [576, 392, 208, 66], "900 K": [-537, 276, 277, 113]}, "seebeck_coefficient_by_axis_microvolt_per_K": {"best conducting": {"300 K": [553, 359, 188, 79], "600 K": [691, 494, 303, 152], "900 K": [501, 566, 374, 197]}, "second": {"300 K": [589, 394, 213, 95], "600 K": [723, 525, 332, 168], "900 K": [485, 588, 396, 211]}, "third": {"300 K": [595, 400, 226, 99], "600 K": [733, 536, 342, 162], "900 K": [438, 584, 392, 198]}}, "conductivity_over_relaxation_time_1e18_per_ohm_m_s": {"300 K": [0.03, 0.3, 2.9, 26], "600 K": [0.026, 0.26, 2.5, 23], "900 K": [0.028, 0.22, 2.1, 20]}, "conductivity_over_relaxation_time_by_axis_1e18_per_ohm_m_s": {"best conducting": {"300 K": [0.047, 0.46, 4.2, 31], "600 K": [0.034, 0.34, 3.3, 27], "900 K": [0.033, 0.26, 2.6, 23]}, "second": {"300 K": [0.026, 0.26, 2.7, 26], "600 K": [0.025, 0.25, 2.5, 23], "900 K": [0.029, 0.22, 2.2, 20]}, "third": {"300 K": [0.018, 0.18, 1.8, 21], "600 K": [0.019, 0.19, 1.9, 18], "900 K": [0.023, 0.17, 1.7, 16]}}, "undoped_seebeck_coefficient_microvolt_per_K": {"600 K": -530, "900 K": -350}, "undoped_seebeck_coefficient_with_scattering_by_density_of_states_microvolt_per_K": {"600 K": -729, "900 K": -465}, "undoped_seebeck_coefficient_by_axis_microvolt_per_K": {"best conducting": {"600 K": -476, "900 K": -329}, "second": {"600 K": -543, "900 K": -350}, "third": {"600 K": -580, "900 K": -375}}, "undoped_conductivity_over_relaxation_time_1e18_per_ohm_m_s": {"600 K": 0.00093, "900 K": 0.034}, "undoped_conductivity_over_relaxation_time_by_axis_1e18_per_ohm_m_s": {"best conducting": {"600 K": 0.001, "900 K": 0.036}, "second": {"600 K": 0.00094, "900 K": 0.035}, "third": {"600 K": 0.00085, "900 K": 0.031}}, "undoped_carriers_of_each_sign_per_cm3": {"600 K": 4900000000000000.0, "900 K": 2e+17}, "fermi_level_below_the_valence_band_top_eV": {"300 K": [-0.09, -0.03, 0.04, 0.17], "600 K": [-0.27, -0.15, -0.02, 0.13], "900 K": [-0.47, -0.3, -0.12, 0.08]}, "conductivity_mass_in_electron_masses": {"300 K": [0.93, 0.94, 0.97, 1.1], "600 K": [1.1, 1.1, 1.1, 1.2], "900 K": [1.3, 1.3, 1.3, 1.4]}, "seebeck_mass_in_electron_masses": {"300 K": [1.8, 1.9, 2.1, 3.2], "600 K": [2.7, 2.7, 2.8, 3.4], "900 K": [3.1, 3.1, 3.1, 3.3]}, "highest_power_factor_over_relaxation_time_1e10_W_per_m_K2_s": {"300 K": 21, "600 K": 58, "900 K": 81}, "doping_at_that_power_factor_per_cm3": {"300 K": 1e+21, "600 K": 1e+21, "900 K": 1e+21}, "seebeck_coefficient_at_that_power_factor_microvolt_per_K": {"300 K": 90, "600 K": 160, "900 K": 202}, "with_a_coefficient_of_at_least_100_microvolt_per_K": {"highest_power_factor_over_relaxation_time_1e10_W_per_m_K2_s": {"300 K": 20}, "doping_at_that_power_factor_per_cm3": {"300 K": 7e+20}, "seebeck_coefficient_at_that_power_factor_microvolt_per_K": {"300 K": 100}}, "gap_of_these_bands_eV": 0.89}, "ground_state": {"method": "r²SCAN", "program": "dft", "energy_above_hull_meV_per_atom": 7, "magnetic_order": "none"}, "notes_on_the_results": {"notes": ["The undoped crystal's own electrons and holes change the coefficient by 10 μV/K or more up to 10¹⁸ per cm³ at 900 K, and the second set's often at heavier doping and lower temperature too. Those values hang on the gap, and on giving electrons and holes the same relaxation time. r²SCAN usually makes a gap too narrow. HSE06 gives these bands a gap of 1.64 eV.", "The bands have a gap of 0.89 eV, against a gap of 0.92 eV without spin–orbit coupling.", "Within 0.3 eV of their top, the valence bands have maxima at Γ (one valley), at Γ (one valley, 0.04 eV lower), at Γ (one valley, 0.13 eV lower), at the zone-boundary point k = (1, 0, −0.5) (one valley, 0.19 eV lower) and further off at other points. Here k is in the reciprocal axes of the conventional cell. Valleys with a barrier of under 15 meV between them count as one.", "The undoped values hang on the gap, and the coefficient above all on the assumption that electrons and holes have the same relaxation time. At 600 K they hold only for a perfect crystal, since a real one's defects can outnumber so few carriers. At 300 K the gap is too wide for the sums to give them.", "The highest power factor is sought among the dopings of 10¹⁷ to 10²¹ per cm³ that give the coefficient the carriers' own sign, and leave the Fermi level within 0.5 eV of the gap. At 300, 600 and 900 K it is still rising at one of those limits. At 300 K its coefficient is under 100 μV/K in size, so the carriers' own conduction of heat would leave a poor thermoelectric."]}, "run_times": {"this_property": ["r²SCAN+SOC single point with band energies, 4 runs (8 atoms, 5×5×5 k-mesh): from 25 s (bands at 25 k-points) to 85 s (bands at 231 k-points) on 16 vCPUs (AMD EPYC), summing to 3.5 min.", "BoltzTraP2, band interpolation and Boltzmann transport (8 atoms, 14 bands, 539 irreducible k-points): 36 s on 4 vCPUs (AMD EPYC).", "BoltzTraP2, band interpolation and search for valleys (8 atoms, 14 bands, 539 irreducible k-points): 30 s on 4 vCPUs (AMD EPYC).", "Together these used 60 vCPU-minutes."]}}